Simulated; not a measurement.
{"step": "Mo(cyclo[C(CHCH3)CHCHCHCH])* → Mo* + cyclo[C(CHCH3)CHCHCHCH]*", "face": "Mo(110)", "about": "Part of a network of reactions for the thermal atomic layer deposition of Mo on itself. The slab was cut from the crystal at rev-vdW-DF2's lattice (a = 3.149 Å), and is 6.7 Å thick, with its lowest 50% of atoms held. In rev-vdW-DF2's tests of this slab with Cl, CO and an adatom, a finer k-mesh than the energies' moved an energy of adsorption by up to 0.03 eV (1.5%), a wider cell (where the site was the same) by 0.02 eV (0.8%), and more held layers by 0.02 eV (0.9%), where the percentages are of those energies' mean size. ", "method": "Plane-wave PAW DFT in our DFT code. rev-vdW-DF2 made the structures and vibrations, from starts that learned potentials proposed, and r²SCAN+rVV10, optB88-vdW and RPBE are single points on those structures. optB88-vdW is close kin to rev-vdW-DF2, so their agreement shows little, and RPBE has no dispersion, so it binds large fragments too weakly. A star marks what is adsorbed. Each fragment is alone in its cell on a clean face, where a film that grows is crowded and rough. Energies are electronic, with no zero-point energy unless they say so. The slab is Mo64, with its lowest 32 atoms held, in a cell of 1.12 nm² by 25 Å, with a dipole correction. Its k-mesh is 2×2 shifted for structures and 3×3 for energies, which are extrapolated from a Gaussian smearing of 0.2 eV. Each energy had a search for lower electronic states. rev-vdW-DF2's also tested for a magnet, and the other methods have spin only where it found one. Wavenumbers are with the slab held still, so by the reduced mass the stretch of a bond to one of its atoms is too low, by up to about half where that atom is much the lighter. Reactants and products are each at their lowest found, and apart, from runs that aren't among those timed here. Atoms count as bonded within 1.22 times the sum of their covalent radii plus 0.1 Å, and hollows of different stacking aren't told apart.", "search": "The learned potential PET-MAD began 32 scans, and refined the lowest, which it also tried at 24 other places. Another learned potential climbed from 32 copies of the lowest tops. A second search began from a low pose of Mo(cyclo[C(CHCH3)CHCHCHCH])* that DFT had relaxed. DFT tried 5 of the lowest paths, and a lower one may exist. Moves between sites and conformers are taken to be faster than the step. One calculator jumped between all these structures, which is the likely cause of any warning on its trajectory's energy.", "known_errors": ["Against 15 barriers of small molecules on Ru, Rh, Ir and NiAl, derived from measurements (three are those of functionals that match molecular beams, one of them RPBE), the mean absolute error was 0.41 eV (46% of the mean size) in rev-vdW-DF2, 0.50 (55%) in r²SCAN+rVV10, 0.35 (39%) in optB88-vdW and 0.16 (18%) in RPBE. On average rev-vdW-DF2 put the 7 from the gas 0.56 eV (77%) too low, the 5 splittings on the surface 0.29 eV (31%) too low and the 3 recombinations 0.28 eV (22%) too high. In rev-vdW-DF2, 29 differences between them of over 0.2 eV (0.87 on average) were 58% off, and 86% had the right sign. So rev-vdW-DF2 missed our pass mark (0.2 eV and 25%, with differences under 50% off and 85% right in sign). RPBE met it. Trends between faces are barely tested. No measured case had a halogen, a precursor or a large ligand, or was on Mo or a silicide.", "In all 26 whole reactions that were checked against tabulated enthalpies (of metal halides, carbonyls and RuO₄), all four methods put the way from the gaseous precursor to the film too far uphill, by a mean 1.6 to 1.9 eV a molecule (47% to 57% of the mean size). Their spread doesn't show this error, and how it's shared among the steps is unknown.", "A random 162 steps were searched again on PET-MAD alone, about three times as hard and from another seed. In rev-vdW-DF2 its top was over 0.1 eV lower (about 14% of a typical barrier) in 24, and that much higher in 11. Only 10 of the lower ones were converged saddles that lead to the products, and those were at most 0.5 eV lower.", "As a test of the program alone, VASP made r²SCAN+rVV10 single points on the same structures for 1099 steps of smaller fragments without spin. Its barriers differed from our DFT code's by a mean 0.004 eV (0.6% of their mean size), and by at most 0.03."], "outcome": "The top is a saddle that was converged on DFT's forces, with a negative curvature along its mode. DFT relaxations from its two sides gave the structures before and after it. Those could stop at 0.05 eV/Å, so either may be a shelf and no true minimum.", "top_above_the_reactants_eV": {"rev-vdW-DF2": 0.18, "r²SCAN+rVV10": 0.22, "optB88-vdW": 0.12, "RPBE": 0.11, "range": "0.11 eV, 70% of their mean size (0.10 eV without RPBE)"}, "reaction_energy_eV": {"rev-vdW-DF2": -0.04, "r²SCAN+rVV10": -0.01, "optB88-vdW": -0.12, "RPBE": -0.2, "range": "0.19 eV, of values near zero (0.11 eV without RPBE)", "signs": "too near zero to tell"}, "rates": {"about": "By transition-state theory, at kT/h over the highest in free energy of the top and the two sides, with no tunnelling, diffusion or count of equivalent paths. Where two fragments meet, a constant is per site, and is to be multiplied by both coverages. The adsorbate's atoms vibrate harmonically on a rigid slab, with imaginary modes and those under 50 cm⁻¹ raised to that, which understates the entropy of what is loosely bound.", "°C": [200, 300, 400], "forward": {"rev-vdW-DF2_zero_point_change_to_the_top_eV": 0.0, "rev-vdW-DF2_prefactor_over_the_top_at_300_°C_per_s": "9.7e+12", "log10_rate_constant_per_s": {"rev-vdW-DF2": [11.1, 11.5, 11.7], "r²SCAN+rVV10": [10.6, 11.0, 11.4], "optB88-vdW": [11.7, 12.0, 12.2], "RPBE": [11.8, 12.1, 12.2], "range": [1.2, 1.1, 0.8], "range_without_RPBE": [1.1, 1.0, 0.8]}}, "backward": {"rev-vdW-DF2_zero_point_change_to_the_top_eV": -0.04, "rev-vdW-DF2_prefactor_over_the_top_at_300_°C_per_s": "2.4e+12", "log10_rate_constant_per_s": {"rev-vdW-DF2": [10.5, 10.8, 11.1], "r²SCAN+rVV10": [10.3, 10.7, 10.9], "optB88-vdW": [10.3, 10.6, 10.9], "RPBE": [9.5, 10.0, 10.4], "range": [1.0, 0.8, 0.7], "range_without_RPBE": [0.2, 0.2, 0.2]}}}, "in_rev-vdW-DF2": {"apart": {"Mo(cyclo[C(CHCH3)CHCHCHCH])*": "Mo to 4 Mo; C to 2 Mo (×2); C to 1 Mo (×3); C to 3 Mo", "Mo*": "Mo to 4 Mo", "cyclo[C(CHCH3)CHCHCHCH]*": "C to 2 Mo (×4); C to 1 Mo (×2)"}, "along_the_path": {"before": {"eV_against_the_top_on_the_structures_mesh": -0.17, "parting_Mo1–C13_Å": 2.49, "bonded": "Mo to 4 Mo; C to 2 Mo (×2); C to 1 Mo (×3); C to 3 Mo"}, "top": {"eV_against_the_top_on_the_structures_mesh": 0.0, "parting_Mo1–C13_Å": 3.06, "bonded": "Mo to 4 Mo; C to 2 Mo; C to 1 Mo (×4); C to 3 Mo"}, "after": {"eV_against_the_top_on_the_structures_mesh": -0.11, "parting_Mo1–C13_Å": 3.68, "bonded": "Mo to 4 Mo; C to 2 Mo (×3); C to 1 Mo (×2); C to 3 Mo"}}, "at_the_top": {"bonds_to_the_slab_Å": {"Mo1–Mo(s)": [2.38, 2.4, 2.76, 2.81], "C6–Mo(s)": [2.42, 2.43], "C8–Mo(s)": [2.16], "C9–Mo(s)": [2.44, 2.56, 2.58], "C11–Mo(s)": [2.23], "C13–Mo(s)": [2.35], "C15–Mo(s)": [2.55]}, "own_bonds_Å": {"C2–C6": 1.52, "C6–C8": 1.46, "C8–C9": 1.48, "C9–C11": 1.48, "C11–C13": 1.49, "C8–C15": 1.44, "C13–C15": 1.46}, "bader_charge_e": -1.33, "bader_charges_e": {"Mo1": -0.09, "C2": -0.01, "C6": -0.28, "C8": -0.16, "C9": -0.3, "C11": -0.21, "C13": -0.19, "C15": -0.17}, "work_function_eV": {"clean": 4.84, "with_it": 3.83}, "d_band_centre_of_the_bonded_atoms_when_clean_eV": -0.21, "largest_move_of_a_slab_atom_Å": 0.21, "wavenumbers_cm-1": "67i 61 91 130 134 193 221 231 235 242 263 335 402 430 529 600 640 688 720 764 816 846 877 900 905 941 963 998 1017 1027 1094 1174 1186 1233 1270 1283 1332 1378 1383 1473 2564 2715 2751 2919 2952 3016 3046 3070", "structure_Å": "Mo1 0.00 0.00 1.83; C2 -1.70 6.04 2.74; H3 -0.71 5.99 2.18; H4 -1.45 5.54 3.69; H5 -1.91 7.10 2.94; C6 -2.87 5.37 2.03; H7 -3.84 5.90 2.21; C8 -3.04 3.93 2.22; C9 -4.27 3.17 1.95; H10 -5.26 3.62 2.23; C11 -4.01 1.74 2.26; H12 -4.68 1.18 2.92; C13 -2.53 1.62 2.41; H14 -2.13 0.88 3.11; C15 -1.98 2.97 2.34; H16 -0.96 3.22 2.67; Mo(s) -0.94 -1.25 0.03; Mo(s) -1.79 1.33 0.20; Mo(s) 1.82 -1.22 0.07; Mo(s) 0.90 1.32 0.04; Mo(s) -2.70 3.93 0.09; Mo(s) -3.69 6.46 0.02; Mo(s) -4.52 1.36 0.13; Mo(s) -5.54 3.93 0.02"}}, "doubts": ["Some of these results are doubtful; see the notes after them."], "notes_on_the_results": {"doubts": ["Mo(cyclo[C(CHCH3)CHCHCHCH])* has a ring that lies on the slab, and holds its Mo by only one carbon, so it's well on the way to splitting."]}, "run_times": ["a search for a fragment's poses with the learned potential PET-MAD (80 atoms): 559 s on 16 vCPUs (Intel Xeon).", "a search for a step's saddles with the learned potential PET-MAD, 2 runs (80 atoms): 847 to 1,176 s each on 16 vCPUs (AMD EPYC).", "rev-vdW-DF2 search for a saddle and its ends in our DFT code, with the learned potential PET-MAD choosing the steps, 3 runs (80 atoms): 896 to 1,402 s each on 16 vCPUs (AMD EPYC, Intel Xeon).", "rev-vdW-DF2 relaxation of a slab in our DFT code (64 atoms): 29 s on 16 vCPUs (AMD EPYC).", "rev-vdW-DF2 single point on a slab in our DFT code, with a search for lower electronic states, 3 runs (64 to 80 atoms): 20 to 622 s each on 16 vCPUs (AMD EPYC, Intel Xeon).", "r²SCAN+rVV10 single point on a slab in our DFT code, with a search for lower electronic states, 2 runs (64 to 80 atoms): 166 to 342 s each on 16 vCPUs (AMD EPYC, Intel Xeon).", "optB88-vdW single point on a slab in our DFT code, with a search for lower electronic states, 2 runs (64 to 80 atoms): 41 to 69 s each on 16 vCPUs (AMD EPYC).", "RPBE single point on a slab in our DFT code, with a search for lower electronic states, 2 runs (64 to 80 atoms): 45 to 83 s each on 16 vCPUs (AMD EPYC).", "searches for saddles and their ends with a learned potential, and not DFT (80 atoms): 22 s on one shared H100.", "rev-vdW-DF2 force constants of an adsorbate by finite differences in our DFT code, 3 runs (80 atoms): 536 to 672 s each on 16 vCPUs (AMD EPYC, Intel Xeon)."]}